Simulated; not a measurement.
{"formula": "NbVPd4", "space_group": "Pmmm", "property": "electric field gradients and quadrupole couplings", "method": {"name": "r²SCAN", "program": "our DFT code", "known_error": "In our tests on 74 crystals, none a known magnet or with a U, 83 quadrupole couplings lay typically 10% from the measured ones, but small ones can be far off, and in four salts with nearly degenerate d orbitals Fe's Mössbauer splittings were mostly 1.6 to 3 times too large."}, "notes": ["The gradients are for atoms at rest. Vzz is the tensor's principal value of largest size. A coupling is the size of eQVzz/h, for the isotope's tabulated quadrupole moment Q (Stone, IAEA, INDC(NDS)-0833, 2021). A site's number counts its element's sites in the structure's order.", "The gradients are those of the magnetic state, whose order, uneven filling of the orbitals or slight distortion can give a site a gradient or an asymmetry that the structure's symmetry forbids. Where it makes a site's atoms differ, the largest is given. An NQR line leaves out the hyperfine field of that order, which would split it.", "The remaining notes are on the crystal's structure and ground state.", "r²SCAN can give a metal moments that are too large, or that the real one lacks, and can choose the wrong order."], "caution": "Some of these results are doubtful; see the notes after them.", "values": {"sites": {"Nb": {"Vzz_1e21_V_per_m2": -4.18, "asymmetry": 0.54, "Vzz_axis": "along b", "isotope": "93Nb", "quadrupole_coupling_size_MHz": 32.3, "highest_NQR_line_MHz": 5.26}, "V": {"Vzz_1e21_V_per_m2": 2.11, "asymmetry": 0.84, "isotope": "51V", "quadrupole_coupling_size_MHz": 2.66, "highest_NQR_line_MHz": 0.526}, "Pd1": {"Vzz_1e21_V_per_m2": 3.4, "asymmetry": 0.7, "isotope": "105Pd", "quadrupole_coupling_size_MHz": 54.3, "highest_NQR_line_MHz": 15.1}, "Pd2": {"Vzz_1e21_V_per_m2": 4.75, "asymmetry": 0.72, "isotope": "105Pd", "quadrupole_coupling_size_MHz": 75.8, "highest_NQR_line_MHz": 21.0}}}, "structure": {"cell": {"a": 2.792, "b": 3.881, "c": 8.33}, "sites": [["Nb", "1a", 0, 0, 0], ["V", "1h", 0.5, 0.5, 0.5], ["Pd", "2q", 0, 0, 0.3382], ["Pd", "2t", 0.5, 0.5, 0.1695]], "relaxed_in": "r²SCAN", "starting_structure": "a calculated one from the Open Quantum Materials Database"}, "ground_state": {"method": "r²SCAN", "program": "our DFT code", "energy_above_hull_meV_per_atom": 14, "magnetic_order": "antiferromagnetic"}, "notes_on_the_results": {"notes": ["By Löwdin's projections, Nb's d orbitals hold 4.19 electrons, and dxy + dx²−y² − (dxz + dyz)/2 − dz² is +0.07, with z along the axis of Vzz. These counts move charge from anions to cations, so they compare only between sites with like neighbours, and to about 0.03 electron. A positive imbalance makes Vzz more positive, but uneven p orbitals, which aren't counted, often outweigh it.", "The gradient at Pd1 and Pd2 is what is left of large parts that cancel. In our repeats of gradients over 0.3 × 10²¹ V/m² that passed our other checks, our DFT code's and VASP's sizes differed by over a quarter at 3 of 36 sites of Pd and 12 of 55 of Pt.", "At V, Pd1 and Pd2, a coarser mesh of k-points may change the gradient by up to a quarter, or by 0.04 × 10²¹ V/m² where it is small.", "Where the asymmetry is near 1, Vzz's sign and axis say little."]}, "run_times": {"this_property": ["Our DFT code, r²SCAN single point with electric field gradients, 2 runs (12 atoms, spin-polarised): 99 s (486 k-points) and 2.1 min (1,080 k-points) on 16 vCPUs (Intel Xeon).", "Our DFT code, r²SCAN single point (12 atoms, 486 k-points, spin-polarised): 1.7 min on 16 vCPUs (Intel Xeon).", "Together these used 87 vCPU-minutes."]}}